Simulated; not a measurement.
{"formula": "BaSi2", "space_group": "Pnma", "property": "spin–orbit splittings at the band edges", "method": {"name": "r²SCAN with spin–orbit coupling", "program": "dft", "known_error": "In our tests on 11 semiconductors with no atom heavier than tellurium, r²SCAN's split-off energies were typically 5% under the measured ones (in Carrier and Wei, arXiv:cond-mat/0403409), while its gaps are usually too narrow, and its spin splittings have had only one test against measurement (Sakano et al., arXiv:1205.3005)."}, "notes": ["The bands, and so the gap, were made self-consistent with spin–orbit coupling, with no atom moved.", "The crystal has an inversion, which with time reversal keeps every level twofold, so no band's spins are split.", "Coordinates of k are in the reciprocal axes of the conventional cell."], "structure": {"cell": {"a": 9.019, "b": 6.762, "c": 11.605}, "sites": [["Ba", "4c", 0.0142, 0.25, 0.1923], ["Ba", "4c", 0.3418, 0.25, 0.9047], ["Si", "4c", 0.1981, 0.25, 0.4667], ["Si", "4c", 0.4142, 0.25, 0.5897], ["Si", "8d", 0.1948, 0.0733, 0.6445]], "relaxed_in": "r²SCAN", "starting_structure": "a calculated one from the Materials Project"}, "values": {"r²SCAN_gap_without_the_coupling_eV": 1.03, "r²SCAN_gap_with_the_coupling_eV": 1.03, "valence_top_at": "near k = (0, 0.31, 0)", "conduction_bottom_at": "zone-boundary point k = (0, 0.5, 0.5)", "valence_spin_splitting_meV": 0, "valence_spin_splitting_coefficient_α_eV_Å": 0, "conduction_spin_splitting_meV": 0, "conduction_spin_splitting_coefficient_α_eV_Å": 0}, "measured": ["Measured: band gap 1.3 eV (orthorhombic, BaSi2 type, 300 K, indirect; one of two listed values).", "Measured: band gap 1.3 eV.", "Measured: band gap 1.3 eV (orthorhombic BaSi2 type, 300 K, indirect)."], "ground_state": {"method": "r²SCAN", "program": "dft", "energy_above_hull_meV_per_atom": 0, "magnetic_order": "none"}, "notes_on_the_results": {"notes": ["Without the coupling, neither edge is a threefold level that lies clear of the other bands, so no split-off energy is given.", "The remaining notes are on the crystal's structure and ground state.", "At its size, the gap in r²SCAN is typically 20 to 40% too narrow, by our tests, and can be under half the real one."]}, "run_times": {"this_property": ["r²SCAN+SOC single point with band energies (24 atoms, 18 k-points, with a search for the band edges over many further k-points): 33 s on 16 vCPUs (AMD EPYC)."]}}